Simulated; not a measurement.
{"formula": "CrCo2Rh", "space_group": "I-4m2", "property": "Bader charges", "method": {"name": "r²SCAN, with Bader's analysis of the density", "program": "our DFT code", "known_error": "In our tests on over 100 crystals, our DFT code's and VASP's mean charges of an element differed by 0.01 e in the median, and by about 0.3 e at most, in perchlorates, where our DFT code's match a calculation with all the electrons."}, "notes": ["Sites are numbered by element in the order of the structure's list, and are given only where an element's atoms differ by 0.05 e or more.", "A Bader charge is not an oxidation state: in a salt it's usually smaller, and in an alloy it also counts how the atoms share the space.", "Our own script averages the atoms' charges, and gives any maximum of the density on a bond between two like atoms of a non-metal or metalloid to those atoms.", "Electrons between the atoms, as in an electride, count as an atom's unless the density has a maximum there.", "The remaining notes are on the crystal's structure and ground state.", "r²SCAN puts the magnetic metals Cr, Fe and Co too low in energy beside many of their compounds, so one that has been made can seem unstable, most of all where that element is among its competing phases.", "r²SCAN can give a metal moments that are too large, or that the real one lacks, and can choose the wrong order."], "structure": {"cell": {"a": 3.694, "c": 7.178}, "sites": [["Cr", "2a", 0, 0, 0], ["Co", "2b", 0, 0, 0.5], ["Co", "2c", 0, 0.5, 0.25], ["Rh", "2d", 0, 0.5, 0.75]], "relaxed_in": "r²SCAN", "starting_structure": "a calculated one from the Alexandria database"}, "values": {"mean_charges_e": {"Cr": 0.83, "Co": -0.02, "Rh": -0.8}, "charges_of_unlike_sites_e": {"Co1": 0.02, "Co2": -0.05}, "mean_basin_volumes_Å3": {"Cr": 10.0, "Co": 11.5, "Rh": 16.1}}, "ground_state": {"method": "r²SCAN", "program": "our DFT code", "energy_above_hull_meV_per_atom": 124, "magnetic_order": "ferrimagnetic"}, "run_times": {"this_property": ["Our DFT code, r²SCAN single point with Bader charges (4 atoms, 4,500 k-points, spin-polarised): 2.7 min on 4 vCPUs (AMD EPYC)."]}}